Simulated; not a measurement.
{"material": "WNi₄ on AlGaN₂(0001)", "family": "contacts to nitride semiconductors", "design": {"semiconductor": "AlGaN2", "face": "(0001)", "contact": "WNi4"}, "name": "WNi₄ on AlGaN₂(0001)", "semiconductor": "AlGaN2", "semiconductor_face": "(0001)", "contact": "WNi4", "contact_structure": "relaxed from COD 1523560", "contact_space_group": "I4/m", "spin": "none, so any magnetic order is left out", "terminating_element": null, "segregated_element": null, "method": "Periodic cells of alternating semiconductor and contact, each with two interfaces and its own orientation of the contact, which takes the strain. The learned potential PET-MAD chose each cell's endings and arrangement. Our DFT code then relaxed all but the semiconductor's middle in r²SCAN (PAW, 480 eV). A barrier joins r²SCAN's Fermi level to the bulk's HSE06 band edges through the electrostatic potential in that middle, with spin–orbit coupling in the valence edge. It is the named face's, and the interface energy is the mean of that face's and the opposite one's. The interface energy is against the bulk semiconductor and the strained contact, whose strain energy is the learned potential's, at the chemical potentials given, and against the pure element for any added atoms. A relaxation has settled once its forces are under 0.12 eV/Å and the next step promises under 0.03 eV, or once they are under 0.35 eV/Å and two steps have gained under 0.03 eV.", "check_against_measurements": {"summary": "This method failed its comparison with measurements on such contacts. Against published electron barriers of 13 contacts on GaN and AlN, it was 1.16 eV off (root mean square), though studies of n-type and p-type layers differ by more than that among themselves. Within one study, the difference between two contacts was 1.00 eV off, which is worse than the 0.42 eV of predicting none. AlGaN₂, BN, most compounds and interface energies are unchecked. That comparison came before the search was made to favour stoichiometric faces, and a rerun of most of its cases was still worse than predicting none. The calculated gaps of GaN and AlN are 3.15 and 5.61 eV, against a measured 3.43 (Liu et al., MRS Proceedings) and 6.02 (Physical Review B 82, 075208, 2010). So these values are this method's, and aren't known to be a real contact's.", "properties": {}}, "notes": ["with one cell, the barrier is that of the arrangement found, and another search could give a different one", "on this polar face the barrier is rough, as the potential's slope in the semiconductor's middle is followed in a straight line to the face", "every interface is clean and at 0 K; the search lets the outer 3 to 4 Å of each crystal mix, which for a reactive metal can take up most or all of the contact, as that may be only 11 Å thick", "the search is short and can miss the lowest arrangement, and the barriers have no image lowering or band bending", "the k-mesh is shifted to leave out the zone's centre, so states at a band's very edge aren't sampled; a negative barrier means that the Fermi level lies in the band, and its size is rough", "VASP supplied the band edges' small steps from the k-mesh to the true extrema, and the spin–orbit shift", "AlGaN₂ is an ordered crystal, which stands for the alloy with equal parts", "the search could add or remove outer atoms, so the element that meets the contact needn't be the one that usually ends this face"], "caution": "Some of these results are doubtful; see the notes after them.", "electron_barrier_eV": 1.28, "hole_barrier_eV": 2.91, "hse06_band_gap_eV": 4.18, "interface_energy_J_per_m2": 1.81, "values_are": "means over the cells", "cells_without_a_result": 0, "barrier_standard_error_eV": 0.27, "barrier_standard_error_is": "from the 0.27 eV by which such a contact's cells usually scatter", "chemical_potentials_against_the_elements_eV": {"Al": -1.51, "Ga": -1.51, "N": -0.76, "W": -0.15, "Ni": -0.04}, "cells": [{"contact_face": "(110)", "contact_strains_percent": [3.5, -6.3], "area_angstrom2": 68.5, "formula": "Al32Ga28N64Ni77W20", "electron_barrier_eV": 1.28, "hole_barrier_eV": 2.91, "interface_energy_J_per_m2": 1.81, "rough_electron_barrier_at_the_opposite_face_eV": 2.75, "k_mesh": [4, 4, 1], "largest_force_eV_per_angstrom": 0.09, "relaxation_settled": true, "thickest_mixed_layer_angstrom": 0.4, "contact_atoms": 97, "contact_atoms_over_3.6_angstrom_from_the_semiconductors": 64, "structure_from_the_learned_potential": {"lattice_angstrom": [[6.291, 0.0, 0.0], [0.0, 10.896, 0.0], [0.047, 4.195, 36.193]], "species": ["Ni", "Ni", "Ni", "Ni", "Ni", "W", "W", "W", "W", "W", "Ni", "Ni", "Ni", "Ni", "Ni", "Ni", "Ni", "Ni", "Ni", "Ni", "Ni", "Ni", "Ni", "Ni", "Ni", "Ga", "Ga", "Ga", "Ni", "Ga", "Ni", "N", "N", "N", "N", "N", "N", "N", "N", "Al", "Al", "Al", "Al", "Al", "Al", "Al", "Al", "N", "N", "N", "N", "N", "N", "N", "N", "Ga", "Ga", "Ga", "Ga", "Ga", "Ga", "Ga", "Ga", "N", "N", "N", "N", "N", "N", "N", "N", "Al", "Al", "Al", "Al", "Al", "Al", "Al", "Al", "N", "N", "N", "N", "N", "N", "N", "N", "Ga", "Ga", "Ga", "Ga", "Ga", "Ga", "Ga", "Ga", "N", "N", "N", "N", "N", "N", "N", "N", "Al", "Al", "Al", "Al", "Al", "Al", "Al", "Al", "N", "N", "N", "N", "N", "N", "N", "N", "Ga", "Ga", "Ga", "Ga", "Ga", "Ga", "Ga", "Ga", "N", "N", "N", "N", "N", "N", "Al", "Al", "Al", "Al", "Al", "Al", "Al", "Al", "N", "N", "N", "N", "N", "N", "N", "N", "N", "N", "W", "W", "W", "W", "W", "Ni", "Ni", "Ni", "Ni", "Ni", "Ni", "Ni", "Ni", "Ni", "Ni", "Ni", "Ni", "Ni", "Ni", "Ni", "Ni", "Ni", "Ni", "Ni", "Ni", "W", "W", "W", "W", "W", "Ni", "Ni", "Ni", "Ni", "Ni", "Ni", "Ni", "Ni", "Ni", "Ni", "Ni", "Ni", "Ni", "Ni", "Ni", "Ni", "Ni", "Ni", "Ni", "Ni", "W", "W", "W", "W", "W", "Ni", "Ni", "Ni", "Ni", "Ni", "Ni", "Ni", "Ni", "Ni", "Ni", "Ni", "Ni", "Ni", "Ni", "Ni"], "cartesian_positions_angstrom": [[4.886, 7.217, -13.899], [1.143, 5.023, -13.868], [2.35, 9.412, -13.845], [3.734, 2.809, -13.843], [6.238, 0.685, -13.807], [3.416, 5.262, -13.089], [4.673, 9.653, -13.062], [0.846, 7.48, -13.058], [6.012, 3.058, -13.047], [2.295, 0.895, -12.989], [3.148, 7.674, -12.269], [5.679, 5.518, -12.252], [2.023, 3.279, -12.198], [0.584, 9.912, -12.122], [4.552, 1.069, -12.016], [4.25, 3.531, -11.459], [1.617, 5.74, -11.44], [5.328, 8.015, -11.407], [2.991, 10.023, -11.364], [0.67, 1.361, -11.344], [0.251, 3.769, -10.747], [1.386, 8.114, -10.735], [3.882, 5.984, -10.725], [5.028, 10.224, -10.012], [2.998, 1.764, -10.022], [6.144, 6.532, -9.767], [1.246, 10.406, -9.788], [2.366, 4.183, -9.74], [3.459, 7.994, -9.714], [5.422, 1.821, -9.663], [4.789, 4.358, -9.389], [4.741, 9.988, -8.007], [3.102, 1.809, -7.957], [3.185, 7.322, -7.923], [0.036, 7.174, -7.906], [1.66, 4.505, -7.887], [1.528, 10.025, -7.909], [6.176, 1.825, -7.826], [4.752, 4.55, -7.604], [3.162, 10.89, -7.419], [1.587, 8.175, -7.398], [4.768, 8.188, -7.376], [1.532, 2.679, -7.348], [3.176, 5.522, -7.294], [6.235, 0.002, -7.299], [0.084, 5.4, -7.234], [4.624, 2.711, -7.204], [-0.011, -0.002, -5.42], [3.147, -0.011, -5.486], [1.554, 2.711, -5.441], [0.037, 5.446, -5.369], [4.68, 2.712, -5.346], [3.14, 5.48, -5.404], [1.575, 8.182, -5.48], [4.742, 8.178, -5.462], [4.709, 9.985, -4.769], [1.575, 9.988, -4.784], [-0.015, 1.813, -4.751], [4.718, 4.554, -4.757], [3.112, 1.786, -4.752], [1.598, 4.525, -4.744], [0.017, 7.276, -4.764], [3.152, 7.294, -4.772], [4.718, 9.988, -2.798], [1.573, 9.988, -2.798], [0.0, 1.816, -2.798], [4.718, 4.54, -2.798], [3.145, 1.816, -2.798], [1.573, 4.54, -2.798], [0.0, 7.264, -2.798], [3.145, 7.264, -2.798], [0.0, 0.0, -2.226], [3.145, 0.0, -2.226], [1.573, 2.724, -2.226], [0.0, 5.448, -2.226], [4.718, 2.724, -2.226], [3.145, 5.448, -2.226], [1.573, 8.172, -2.226], [4.718, 8.172, -2.226], [0.0, 0.0, -0.334], [3.145, 0.0, -0.334], [1.573, 2.724, -0.334], [0.0, 5.448, -0.334], [4.718, 2.724, -0.334], [3.145, 5.448, -0.334], [1.573, 8.172, -0.334], [4.718, 8.172, -0.334], [4.718, 9.988, 0.334], [1.573, 9.988, 0.334], [0.0, 1.816, 0.334], [4.718, 4.54, 0.334], [3.145, 1.816, 0.334], [1.573, 4.54, 0.334], [0.0, 7.264, 0.334], [3.145, 7.264, 0.334], [4.718, 9.988, 2.3], [1.573, 9.988, 2.3], [0.0, 1.816, 2.3], [4.718, 4.54, 2.3], [3.145, 1.816, 2.3], [1.573, 4.54, 2.3], [0.0, 7.264, 2.3], [3.145, 7.264, 2.3], [0.0, 0.0, 2.872], [3.145, 0.0, 2.872], [1.573, 2.724, 2.872], [0.0, 5.448, 2.872], [4.718, 2.724, 2.872], [3.145, 5.448, 2.872], [1.573, 8.172, 2.872], [4.718, 8.172, 2.872], [0.019, 0.006, 4.783], [3.161, 0.005, 4.781], [1.584, 2.714, 4.784], [-0.007, 5.446, 4.772], [4.721, 2.727, 4.787], [3.125, 5.448, 4.775], [1.555, 8.186, 4.763], [4.705, 8.161, 4.771], [4.737, 9.979, 5.401], [1.596, 9.99, 5.43], [0.007, 1.823, 5.429], [4.704, 4.553, 5.411], [3.157, 1.814, 5.445], [1.556, 4.528, 5.424], [-0.004, 7.264, 5.414], [3.112, 7.272, 5.404], [3.061, 7.282, 7.369], [-0.016, 7.259, 7.38], [4.672, 4.573, 7.387], [1.534, 4.507, 7.403], [4.78, 9.954, 7.364], [3.185, 1.808, 7.459], [3.081, 5.48, 7.903], [4.67, 8.112, 7.89], [6.249, 5.448, 7.943], [4.736, 2.778, 7.961], [1.511, 8.197, 8.009], [3.256, -0.019, 7.968], [1.597, 2.708, 8.002], [6.333, 10.89, 7.919], [1.637, 10.004, 7.429], [6.3, 1.828, 7.436], [4.528, 7.917, 9.75], [2.864, 5.542, 9.804], [0.027, 5.542, 9.816], [3.583, 10.605, 9.87], [1.65, 2.682, 9.961], [1.28, 8.346, 9.979], [4.809, 2.992, 9.908], [0.13, 10.888, 9.835], [1.929, 10.264, 10.738], [6.17, 1.815, 10.735], [3.148, 3.812, 10.639], [1.314, 6.458, 10.707], [5.174, 9.342, 10.633], [3.914, 6.628, 11.004], [5.648, 4.447, 11.203], [4.152, 0.351, 11.671], [2.087, 1.849, 11.728], [0.784, 8.528, 11.933], [0.265, 0.097, 12.552], [3.085, 8.744, 12.412], [4.328, 2.55, 12.467], [1.595, 4.298, 12.504], [5.656, 6.629, 12.518], [3.876, 4.866, 12.991], [0.214, 2.452, 13.213], [2.538, 0.108, 13.291], [1.674, 6.691, 13.196], [5.216, 9.086, 13.261], [4.813, 0.604, 14.071], [6.165, 4.836, 14.051], [2.473, 2.583, 14.071], [1.204, 9.161, 14.153], [3.817, 7.073, 14.094], [2.245, 5.013, 14.879], [3.462, 9.424, 14.945], [4.705, 2.969, 14.903], [6.065, 7.256, 14.88], [0.869, 0.715, 14.942], [2.035, 7.424, 15.727], [3.156, 0.929, 15.763], [4.493, 5.338, 15.736], [5.725, 9.682, 15.733], [0.71, 3.125, 15.697], [0.472, 5.506, 16.548], [1.686, 9.863, 16.588], [2.951, 3.32, 16.586], [4.271, 7.7, 16.574], [5.415, 1.189, 16.571], [2.741, 5.717, 17.364], [3.963, 10.091, 17.375], [5.233, 3.566, 17.359], [0.239, 7.903, 17.352], [1.41, 1.381, 17.371], [1.191, 3.768, 18.207], [2.481, 8.116, 18.198], [3.669, 1.585, 18.216], [5.0, 5.944, 18.199], [6.206, 10.309, 18.201], [3.474, 4.0, 19.034], [4.754, 8.35, 19.025], [5.951, 1.82, 19.033], [0.987, 6.174, 19.024], [2.194, 10.531, 19.03], [3.273, 6.406, 19.855], [4.466, 10.76, 19.859], [5.766, 4.234, 19.857], [0.736, 8.577, 19.854], [1.94, 2.058, 19.857], [1.732, 4.453, 20.726], [2.975, 8.785, 20.693], [4.182, 2.268, 20.708], [5.531, 6.608, 20.701], [0.42, 0.075, 20.687], [4.026, 4.669, 21.481], [5.246, 8.996, 21.478], [0.173, 2.491, 21.473], [1.522, 6.824, 21.496], [2.678, 0.307, 21.477]]}, "structure_relaxed_in_r2scan": {"lattice_angstrom": [[6.291, 0.0, 0.0], [0.0, 10.896, 0.0], [0.002, 4.19, 36.174]], "species": ["Ni", "Ni", "Ni", "Ni", "Ni", "W", "W", "W", "W", "W", "Ni", "Ni", "Ni", "Ni", "Ni", "Ni", "Ni", "Ni", "Ni", "Ni", "Ni", "Ni", "Ni", "Ni", "Ni", "Ga", "Ga", "Ga", "Ni", "Ga", "Ni", "N", "N", "N", "N", "N", "N", "N", "N", "Al", "Al", "Al", "Al", "Al", "Al", "Al", "Al", "N", "N", "N", "N", "N", "N", "N", "N", "Ga", "Ga", "Ga", "Ga", "Ga", "Ga", "Ga", "Ga", "N", "N", "N", "N", "N", "N", "N", "N", "Al", "Al", "Al", "Al", "Al", "Al", "Al", "Al", "N", "N", "N", "N", "N", "N", "N", "N", "Ga", "Ga", "Ga", "Ga", "Ga", "Ga", "Ga", "Ga", "N", "N", "N", "N", "N", "N", "N", "N", "Al", "Al", "Al", "Al", "Al", "Al", "Al", "Al", "N", "N", "N", "N", "N", "N", "N", "N", "Ga", "Ga", "Ga", "Ga", "Ga", "Ga", "Ga", "Ga", "N", "N", "N", "N", "N", "N", "Al", "Al", "Al", "Al", "Al", "Al", "Al", "Al", "N", "N", "N", "N", "N", "N", "N", "N", "N", "N", "W", "W", "W", "W", "W", "Ni", "Ni", "Ni", "Ni", "Ni", "Ni", "Ni", "Ni", "Ni", "Ni", "Ni", "Ni", "Ni", "Ni", "Ni", "Ni", "Ni", "Ni", "Ni", "Ni", "W", "W", "W", "W", "W", "Ni", "Ni", "Ni", "Ni", "Ni", "Ni", "Ni", "Ni", "Ni", "Ni", "Ni", "Ni", "Ni", "Ni", "Ni", "Ni", "Ni", "Ni", "Ni", "Ni", "W", "W", "W", "W", "W", "Ni", "Ni", "Ni", "Ni", "Ni", "Ni", "Ni", "Ni", "Ni", "Ni", "Ni", "Ni", "Ni", "Ni", "Ni"], "cartesian_positions_angstrom": [[4.915, 7.239, -13.893], [1.169, 5.029, -13.871], [2.396, 9.423, -13.846], [3.756, 2.826, -13.858], [6.269, 0.696, -13.808], [3.44, 5.262, -13.11], [4.689, 9.661, -13.038], [0.873, 7.473, -13.088], [6.028, 3.057, -13.057], [2.31, 0.903, -13.021], [3.18, 7.689, -12.244], [5.694, 5.543, -12.225], [2.035, 3.265, -12.185], [0.619, 9.89, -12.138], [4.548, 1.086, -12.028], [4.252, 3.542, -11.474], [1.628, 5.713, -11.458], [5.372, 7.998, -11.406], [2.962, 10.066, -11.346], [0.68, 1.324, -11.336], [0.247, 3.741, -10.749], [1.406, 8.084, -10.749], [3.89, 6.005, -10.706], [5.037, 10.241, -10.044], [3.009, 1.819, -10.019], [6.163, 6.521, -9.746], [1.197, 10.316, -9.777], [2.349, 4.188, -9.726], [3.491, 8.036, -9.721], [5.429, 1.784, -9.655], [4.814, 4.384, -9.418], [4.736, 9.985, -8.002], [3.089, 1.809, -7.947], [3.19, 7.327, -7.926], [0.037, 7.175, -7.883], [1.65, 4.515, -7.864], [1.519, 10.022, -7.892], [6.164, 1.826, -7.812], [4.737, 4.542, -7.611], [3.156, 10.89, -7.431], [1.589, 8.172, -7.401], [4.772, 8.188, -7.374], [1.523, 2.684, -7.353], [3.173, 5.523, -7.299], [6.226, 0.004, -7.3], [0.065, 5.397, -7.236], [4.608, 2.714, -7.208], [-0.012, -0.002, -5.409], [3.146, -0.01, -5.48], [1.55, 2.711, -5.433], [0.032, 5.442, -5.361], [4.676, 2.714, -5.34], [3.14, 5.481, -5.397], [1.578, 8.18, -5.468], [4.742, 8.178, -5.451], [4.707, 9.986, -4.773], [1.575, 9.987, -4.791], [-0.018, 1.814, -4.757], [4.714, 4.554, -4.761], [3.108, 1.786, -4.758], [1.597, 4.526, -4.752], [0.019, 7.274, -4.771], [3.153, 7.293, -4.775], [4.718, 9.988, -2.798], [1.573, 9.988, -2.798], [0.0, 1.816, -2.798], [4.718, 4.54, -2.798], [3.145, 1.816, -2.798], [1.573, 4.54, -2.798], [0.0, 7.264, -2.798], [3.145, 7.264, -2.798], [0.0, 0.0, -2.226], [3.145, 0.0, -2.226], [1.573, 2.724, -2.226], [0.0, 5.448, -2.226], [4.718, 2.724, -2.226], [3.145, 5.448, -2.226], [1.573, 8.172, -2.226], [4.718, 8.172, -2.226], [0.0, 0.0, -0.334], [3.145, 0.0, -0.334], [1.573, 2.724, -0.334], [0.0, 5.448, -0.334], [4.718, 2.724, -0.334], [3.145, 5.448, -0.334], [1.573, 8.172, -0.334], [4.718, 8.172, -0.334], [4.718, 9.988, 0.334], [1.573, 9.988, 0.334], [0.0, 1.816, 0.334], [4.718, 4.54, 0.334], [3.145, 1.816, 0.334], [1.573, 4.54, 0.334], [0.0, 7.264, 0.334], [3.145, 7.264, 0.334], [4.718, 9.988, 2.3], [1.573, 9.988, 2.3], [0.0, 1.816, 2.3], [4.718, 4.54, 2.3], [3.145, 1.816, 2.3], [1.573, 4.54, 2.3], [0.0, 7.264, 2.3], [3.145, 7.264, 2.3], [0.0, 0.0, 2.872], [3.145, 0.0, 2.872], [1.573, 2.724, 2.872], [0.0, 5.448, 2.872], [4.718, 2.724, 2.872], [3.145, 5.448, 2.872], [1.573, 8.172, 2.872], [4.718, 8.172, 2.872], [0.026, 0.003, 4.781], [3.168, -0.0, 4.778], [1.588, 2.71, 4.778], [0.002, 5.442, 4.764], [4.729, 2.723, 4.783], [3.13, 5.446, 4.768], [1.562, 8.186, 4.76], [4.712, 8.159, 4.767], [4.745, 9.976, 5.412], [1.602, 9.988, 5.443], [0.014, 1.818, 5.441], [4.712, 4.553, 5.412], [3.162, 1.81, 5.45], [1.563, 4.523, 5.432], [0.005, 7.258, 5.419], [3.119, 7.268, 5.41], [3.076, 7.272, 7.365], [-0.003, 7.246, 7.37], [4.686, 4.575, 7.37], [1.547, 4.502, 7.396], [4.794, 9.946, 7.37], [3.195, 1.804, 7.44], [3.095, 5.47, 7.912], [4.688, 8.101, 7.9], [6.268, 5.439, 7.966], [4.748, 2.779, 7.952], [1.522, 8.186, 8.025], [3.268, -0.02, 7.983], [1.61, 2.702, 8.027], [6.349, 10.883, 7.946], [1.648, 9.997, 7.429], [6.314, 1.818, 7.433], [4.537, 7.916, 9.748], [2.913, 5.521, 9.802], [0.049, 5.509, 9.835], [3.59, 10.625, 9.865], [1.689, 2.684, 9.949], [1.325, 8.271, 9.956], [4.823, 3.033, 9.845], [0.132, 10.86, 9.851], [1.948, 10.305, 10.779], [6.049, 1.791, 10.799], [3.156, 3.763, 10.633], [1.367, 6.438, 10.702], [5.134, 9.366, 10.634], [3.931, 6.65, 11.002], [5.696, 4.424, 11.208], [4.142, 0.368, 11.685], [1.984, 1.831, 11.694], [0.748, 8.544, 11.866], [0.245, 0.086, 12.568], [3.065, 8.737, 12.377], [4.25, 2.552, 12.474], [1.598, 4.329, 12.494], [5.658, 6.633, 12.511], [3.895, 4.867, 13.025], [0.168, 2.486, 13.208], [2.525, 0.14, 13.292], [1.652, 6.703, 13.176], [5.189, 9.089, 13.234], [4.799, 0.627, 14.059], [6.168, 4.844, 14.029], [2.438, 2.626, 14.057], [1.191, 9.153, 14.096], [3.798, 7.106, 14.046], [2.231, 5.041, 14.878], [3.438, 9.441, 14.936], [4.684, 2.99, 14.908], [6.039, 7.273, 14.881], [0.857, 0.739, 14.941], [2.013, 7.437, 15.698], [3.135, 0.946, 15.743], [4.476, 5.359, 15.708], [5.705, 9.694, 15.696], [0.683, 3.14, 15.697], [0.459, 5.525, 16.52], [1.665, 9.877, 16.555], [2.933, 3.347, 16.563], [4.258, 7.723, 16.543], [5.396, 1.211, 16.546], [2.728, 5.738, 17.352], [3.951, 10.109, 17.356], [5.216, 3.587, 17.355], [0.226, 7.924, 17.341], [1.39, 1.397, 17.362], [1.183, 3.789, 18.191], [2.471, 8.136, 18.176], [3.658, 1.61, 18.199], [4.992, 5.965, 18.175], [6.196, 10.33, 18.173], [3.458, 4.012, 19.018], [4.735, 8.363, 19.002], [5.935, 1.836, 19.021], [0.97, 6.188, 19.006], [2.178, 10.546, 19.004], [3.25, 6.41, 19.838], [4.442, 10.772, 19.838], [5.744, 4.244, 19.845], [0.709, 8.585, 19.832], [1.915, 2.06, 19.85], [1.713, 4.46, 20.691], [2.954, 8.798, 20.654], [4.166, 2.28, 20.683], [5.51, 6.624, 20.669], [0.403, 0.08, 20.655], [4.014, 4.674, 21.477], [5.227, 9.005, 21.469], [0.153, 2.505, 21.476], [1.5, 6.834, 21.484], [2.661, 0.303, 21.468]]}}], "notes_on_the_results": {"known_limit": "This design's search didn't favour stoichiometric faces. ", "notes": ["the chemical potentials given are in the middle of the range that the two crystals allow; the search could add or remove atoms at those, as if from a reservoir, and the interface energy includes what that gained; had the two crystals been their only source, with pure elements left over, the same cells would give about 2.5 J/m², or less if those elements reacted in turn"]}, "run_times": ["structure search with the learned potential PET-MAD, 5 runs (101 to 221 atoms): 403 to 957 s each on 16 vCPUs (AMD EPYC, Intel Xeon).", "r²SCAN relaxation in our DFT code (221 atoms): 450 s on 16 vCPUs (AMD EPYC).", "r²SCAN single point in our DFT code (221 atoms): 2,122 s on 60 vCPUs (Intel Xeon)."]}